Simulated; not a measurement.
{"formula": "Tl2CaMnBr6", "space_group": "R-3", "property": "effective masses", "method": {"name": "r²SCAN+U+rVV10 without spin–orbit coupling or phonons, as the bare bands' conductivity masses, averaged over each edge's carriers at 300 K", "program": "The DFT code and BoltzTraP2 26.3.1", "known_error": "We have no test on magnets, whose masses depend strongly on the functional and the U."}, "notes": ["A carrier's mass is the harmonic mean over directions.", "The distance to the next band is the least at one k-point, among the states within 0.1 eV of the edge.", "Spin–orbit coupling on its heavy atoms can change the masses markedly.", "The moments are held in their order, which a real crystal may have lost at 300 K. Another order, even of nearly the same energy, can halve or double a heavy mass.", "These masses can depend strongly on the U, and with the same U two codes differed by a quarter in one of our tests. Real carriers in such a crystal may hop as small polarons, which are left out.", "The remaining notes are on the crystal's structure and ground state.", "In our tests on five chlorides and bromides, the gap in r²SCAN with a U was up to 1.5 eV too narrow.", "With spin–orbit coupling a gap in r²SCAN+U+rVV10 is usually too narrow, so it needn't be nearer the real one than the gap without.", "r²SCAN+U+rVV10 can choose the wrong magnetic order, or give one to a crystal that really has none."], "structure": {"cell": {"a": 7.734, "c": 18.15}, "sites": [["Tl", "6c", 0, 0, 0.2646], ["Ca", "3a", 0, 0, 0], ["Mn", "3b", 0, 0, 0.5], ["Br", "18f", 0.0157, 0.4316, 0.2496]], "relaxed_in": "r²SCAN+U+rVV10 (U = 1.7 eV on Mn)", "starting_structure": "a calculated one from the Alexandria database"}, "values": {"electron_mass_mₑ": 0.76, "electron_masses_by_direction_mₑ": {"in the ab plane": 0.99, "along c": 0.52}, "electron_density_of_states_mass_mₑ": 0.75, "effective_density_of_conduction_states_at_300_K_per_cm3": 1.6e+19, "distance_to_the_next_conduction_band_of_its_spin_eV": 0.23, "hole_mass_mₑ": 2.7, "hole_masses_by_direction_mₑ": {"in the ab plane": 2.2, "along c": 5.1}, "hole_density_of_states_mass_mₑ": 6.3, "effective_density_of_valence_states_at_300_K_per_cm3": 4e+20, "distance_to_the_next_valence_band_of_its_spin_eV": 0.02}, "ground_state": {"method": "r²SCAN+U+rVV10", "program": "dft", "energy_above_hull_meV_per_atom": 41, "magnetic_order": "antiferromagnetic"}, "notes_on_the_results": {"notes": ["The magnetic cell is twice as large as the crystal's primitive cell. That folds the bands, so the next band can be the same one, brought from another wavevector.", "The remaining notes are on the crystal's structure and ground state.", "The spins lie 7.5 Å or more apart and hardly couple, so they would be paramagnetic at all but the lowest temperatures."]}, "run_times": {"this_property": ["r²SCAN+U+rVV10 single point with band energies, 6 runs (20 atoms, 64 k-points, spin-polarised): from 12 s (bands at 1 k-point) to 3.0 min (bands at 249 k-points) on 16 vCPUs (Intel Xeon), summing to 8.6 min.", "BoltzTraP2, band interpolation and Boltzmann transport (20 atoms, 20 bands, 361 irreducible k-points): 5 s on 4 vCPUs (Intel Xeon).", "Together these used 2.3 vCPU-hours."]}}